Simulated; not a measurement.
{"formula": "Ba2Zn3Sn5", "space_group": "Ibam", "property": "orbital make-up of the electronic states", "method": {"name": "r²SCAN, with Löwdin's projections of the states", "program": "our DFT code", "known_error": "In our tests on 61 crystals, our DFT code and VASP agreed within 0.05 eV on a centre and 1 point on a share nine times in ten, but another choice of orbitals often changes a share by 10 to 60% of itself, and typically moves a centre by 0.1 eV, or by 0.3 for an early metal's d and 0.7 for a metal's p."}, "notes": ["Our DFT code projects the states on free atoms' orbitals, made orthogonal by Löwdin's method, and our own script averages over energy, so counts and shares are approximate.", "A shell's centre is the mean energy of the middle 80% of its filled states, over all its element's atoms, and its marks are the means around their 10% and 90% points. Its count includes its share of the bonds, so a formally empty shell has one too.", "In our tests against measurement (in arXiv:1505.05245 and arXiv:2007.11150), r²SCAN put the d states of Zn and Cd 1.6 to 3.2 eV too high.", "Energies are from the Fermi level, and states are counted down to −17 eV. A shell may have gaps between its marks, so its centre is a mean and needn't be a level. Weight in a distant band can pull a mark far out, and the centre too.", "Densities of states are of both spins, and are converged to about 5%, except beside narrow peaks and in dips. Those at the Fermi level are averaged over about 0.1 eV, so beside a steep edge they take in its tail.", "The rest of the states lies in shells that aren't named, such as most elements' outer s, or in no orbital, as between the atoms. Most metals' empty p shells aren't projected on, so their neighbours' counts and shares take in part of that weight.", "The empty d shell of Ba is projected on for the shares, and not for the counts.", "The d shell of Ba is wide enough to take in part of the neighbours' states, so its weight at the Fermi level can be too high.", "These states are calculated without spin–orbit coupling, which would split Ba 5p and Sn 5p.", "The remaining notes are on the crystal's structure and ground state.", "r²SCAN puts grey tin, the reference for Sn, about 0.1 eV per atom too far below white tin, the metal (against the real difference in Mehl et al., arXiv:2010.07168). So a metal's formation energy can be about 0.1 eV too high for each Sn atom, as our fit to measured intermetallics also finds, with a wide scatter. That changes its energy above the hull only where elemental Sn is a competing phase."], "structure": {"cell": {"a": 11.103, "b": 14.032, "c": 6.983}, "sites": [["Ba", "8j", 0.2411, 0.1254, 0], ["Zn", "4a", 0, 0, 0.25], ["Zn", "8j", 0.1287, 0.3778, 0], ["Sn", "4b", 0.5, 0, 0.25], ["Sn", "8g", 0, 0.2594, 0.25], ["Sn", "8j", 0.1302, 0.8851, 0]], "relaxed_in": "r²SCAN", "starting_structure": "a calculated one from the Alexandria database"}, "values": {"filled_shells": {"Ba 5p": {"electrons_per_atom": 6.0, "centre_eV": -14.29, "lower_mark_eV": -14.4, "upper_mark_eV": -14.0}, "Zn 3d": {"electrons_per_atom": 10.0, "centre_eV": -7.73, "lower_mark_eV": -8.0, "upper_mark_eV": -7.4}, "Sn 5s": {"electrons_per_atom": 1.7, "centre_eV": -7.39, "lower_mark_eV": -9.8, "upper_mark_eV": -2.8}, "Sn 5p": {"electrons_per_atom": 3.3, "centre_eV": -2.86, "lower_mark_eV": -7.2, "upper_mark_eV": -0.8}}, "states_at_the_fermi_level_per_eV_per_atom": 0.27, "mean_states_per_eV_per_atom_in_ranges_from_the_fermi_level": {"−1.5 to 0 eV": 0.36, "−0.3 to 0 eV": 0.29, "0 to 0.3 eV": 0.29, "0 to 1.5 eV": 0.44}, "shares_at_the_fermi_level_percent": {"Sn 5p": 59, "Ba 5d": 15, "Sn 5s": 11, "Zn 3d": 1, "the rest": 15}, "states_at_the_fermi_level_per_eV_per_atom_of_its_element": {"Ba 5d": 0.2, "Zn 3d": 0.008, "Sn 5s": 0.06, "Sn 5p": 0.32}}, "ground_state": {"method": "r²SCAN", "program": "our DFT code", "energy_above_hull_meV_per_atom": 28, "magnetic_order": "none"}, "notes_on_the_results": {"notes": ["Within 1.5 eV of the Fermi level the density of states, per eV and atom and averaged over about 0.1 eV, is highest (0.63) at +1.20 eV. Within 1.5 eV of the Fermi level it is lowest (0.27) at the Fermi level."]}, "run_times": {"this_property": ["Our DFT code, r²SCAN single point with density of states, 2 runs (20 atoms, 6×6×6 k-mesh, 11×11×11 k-mesh for the density of states): 3.4 to 5.4 min each on 16 vCPUs (Intel Xeon).", "Of these, the runs added for the analysis of the shells (methods run: r²SCAN) used 54 vCPU-minutes.", "Of these, the runs added for the analysis of the Fermi level (methods run: r²SCAN) used 86 vCPU-minutes.", "A calculation may also rest on runs that weren't added for it."]}}